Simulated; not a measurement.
{"formula": "Hf2Cd", "space_group": "I4/mmm", "property": "surface energy and work function", "of": {"face": "(1 0 3)", "termination": "Hf2Cd, with Hf2Cd at 2.55 Å beneath it as cut"}, "method": {"name": "r²SCAN on a slab", "program": "dft", "known_error": "In our r²SCAN tests, work functions were 0.2 eV too low on average and up to 0.7 (37 faces of 16 crystals), and five elements' mean surface energies within 21% of measurement; compounds' are untested."}, "notes": ["The surface stress is rough: in our test on one face of a metal, it went from 0.8 to 1.9 N/m with the mesh and the thickness.", "The slab is bare and stoichiometric. A learned potential (PET-OMat) chose its cut and starting positions, from which r²SCAN relaxed it. A reconstruction may have been missed, and no other thickness was tried.", "The values leave out spin–orbit coupling."], "values": {"surface_energy_J_per_m2": 1.66, "work_function_eV": 4.34, "tensile_surface_stress_averaged_over_directions_N_per_m": 1.7, "outer_atoms_move_out_from_slab_middle_A": {"Hf": -0.06, "Cd": 0.1}}, "structure": {"cell": {"a": 3.065, "c": 13.796}, "sites": [["Hf", "4e", 0, 0, 0.3279], ["Cd", "2a", 0, 0, 0]], "relaxed_in": "r²SCAN", "starting_structure": "a calculated one from the Materials Project", "slab": {"atoms": 18, "thickness_A": 15.3, "surface_cell": {"a": 3.06, "b": 8.43, "gamma": 100.5}}}, "ground_state": {"method": "r²SCAN", "program": "dft", "energy_above_hull_meV_per_atom": 0, "magnetic_order": "none"}, "notes_on_the_results": {"notes": ["The cut breaks 15.7 Hf–Cd (3.21 Å), 15.7 Hf–Hf (3.05 to 3.06 Å) and 3.9 Cd–Cd (3.06 Å) bonds per nm², for the two new faces together."]}, "run_times": {"this_property": ["The learned potential PET-OMat, first guess at the structure, which DFT may not use (3 atoms): 15 s on 4 vCPUs (AMD EPYC).", "The learned potential PET-OMat, screening and relaxations of candidate slabs, 3 runs (at most 112 atoms): from 26 s (1 face) to 93 s (13 faces) on 16 vCPUs (AMD EPYC), summing to 2.5 min.", "r²SCAN relaxation in a fixed cell, 2 runs (cell with vacuum, 4 steps): 36 s (6 atoms, 144 k-points) and 95 s (18 atoms, 60 k-points) on 4 vCPUs.", "r²SCAN relaxation in a fixed cell, 2 runs (cell with vacuum): 49 s (15 atoms, 60 k-points, 5 steps) and 73 s (30 atoms, 36 k-points, 4 steps) on 16 vCPUs (AMD EPYC).", "r²SCAN single point, 5 runs: from 30 s (6 atoms, 324 k-points, cell with vacuum) to 76 s (3 atoms, 3,276 k-points) on 4 vCPUs, summing to 4.3 min.", "r²SCAN single point, 3 runs (cell with vacuum): from 53 s (18 atoms, 126 k-points) to 71 s (30 atoms, 72 k-points) on 16 vCPUs (AMD EPYC), summing to 3.1 min.", "Together these used 2.5 vCPU-hours.", "These runs were for 4 cuts of its faces together."]}}